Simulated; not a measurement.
{"material": "amorphous Hf₅₂Al₄₀La₈ oxide", "family": "amorphous high-κ oxides", "design": {"base": "Hf", "second": "Al", "second_percent": 40, "third": "La", "third_percent": 8, "fourth": null, "fourth_percent": 0, "nitrogen": 0}, "nominal_atomic_percent": {"Al": 14.49, "Hf": 18.84, "La": 2.9, "O": 63.77}, "method": "One cell of this glass, which learned potentials quenched from the melt and DFT then relaxed. One cell's values scatter about the glass's. Springs kept the hot anions from pairing. So fast a quench leaves more disorder than a real glass has, and the composition may really crystallise or unmix. VASP then calculated the cells in r²SCAN+rVV10 at one k-point, without spin. A cell counts as relaxed if no force is over 0.15 eV/Å. A learned potential proposes how the ions follow a strain or a field, and directions in which it slides are pinned. That can leave one cell's modulus a fifth too high. The moduli are Voigt's averages, an upper bound. Neighbours are counted within 1.32 times the cation's usual distance to its three nearest anions, and their means are over the cations. The mean bond length averages each kind of bond's median. The formation energy is from the elements' crystals and molecules, whose runs had their own cutoff and k-meshes, with no correction. The electrons' responses are plain r²SCAN's. The spectrum is of independent electrons on a finer mesh, with the empty bands raised by HSE06's shift. Tauc's line is fitted where α is 30,000 to 200,000 per cm, and no gap is given where it ends well below the cells' lowest transitions. The index is at 633 nm, from ε∞ in a finite field, with that spectrum's dispersion.", "check_against_measurements": {"summary": "Against measurements on dense films and bulk glasses of oxides and oxynitrides, this method's mean error, and its root-mean-square error in a change, were: density 1% low and 5% (45 cases); Young's modulus 18% low and 21% (29 cases); index 1% high and 3% (34 cases); dielectric constant κ 3% low and 37% (76 cases); Tauc gap 13% low and 23% (31 cases, and 1 with no value). Over amorphous materials of all sorts, they were 1% high and 2% for 50 bond lengths, and 1% high and 13% for 53 coordination numbers. No formation energy or thermal conductivity was compared.", "properties": {"density": {"bar": "met", "least_change_taken_as_resolved": "12%"}, "Young's modulus": {"bar": "missed, with an error in a change of 21% (23% among films), against a bar of 11% and 64% for predicting no change", "least_change_taken_as_resolved": "26%"}, "refractive index": {"bar": "missed, with an error in a change of 4.1% among films, against a bar of 3.5% and 19% for predicting no change", "least_change_taken_as_resolved": "7%"}, "dielectric constant κ": {"bar": "missed, with an error in a change of 37% (45% among films), against a bar of 15% and 90% for predicting no change", "least_change_taken_as_resolved": "57%"}, "Tauc gap": {"bar": "missed, with an error in a change of 23%, against a bar of 9% and 39% for predicting no change", "least_change_taken_as_resolved": "26%"}, "mean bond length": {"bar": "missed, with an error in a change of 2.7% among films, against a bar of 2% and 22% for predicting no change", "least_change_taken_as_resolved": "4%"}, "mean coordination number": {"bar": "missed, with an error in a change of 13% (15% among films), against a bar of 10% and 69% for predicting no change", "least_change_taken_as_resolved": "17%"}}}, "atoms_in_the_cell": {"Al": 15, "Hf": 19, "La": 3, "O": 65}, "density_g_per_cm3": 6.961, "youngs_modulus_gpa": 133.281, "mean_coordination": 5.73, "mean_bond_length_angstrom": 2.059, "formation_energy_ev_per_atom": -3.53, "bulk_modulus_gpa": 121.843, "shear_modulus_gpa": 50.574, "failures": [], "structure_from_the_learned_potential": {"cubic_cell_side_angstrom": 10.808, "positions_angstrom": {"Al": [[3.893, 1.706, 4.323], [3.3, 6.421, 0.938], [1.57, 10.199, 4.795], [6.028, 7.341, 4.356], [9.81, 10.126, 2.777], [0.81, 7.583, 2.644], [8.577, 6.44, 6.405], [2.863, 8.023, 6.969], [8.807, 9.341, 9.678], [5.98, 10.561, 9.359], [6.324, 1.018, 6.397], [0.061, 8.138, 7.717], [10.653, 2.236, 8.728], [9.269, 2.357, 3.411], [0.697, 6.039, 5.425]], "Hf": [[3.768, 9.114, 3.674], [6.544, 8.93, 7.001], [1.283, 8.026, 10.215], [8.303, 1.526, 0.645], [6.875, 10.739, 3.722], [3.221, 5.306, 4.141], [5.123, 1.449, 1.011], [0.484, 0.236, 0.412], [9.738, 0.281, 5.968], [8.78, 3.509, 6.103], [1.488, 2.773, 5.781], [2.381, 3.126, 1.836], [2.172, 5.006, 8.443], [9.852, 4.329, 0.507], [4.709, 4.224, 10.283], [4.007, 9.361, 0.481], [8.103, 6.137, 9.345], [5.009, 7.123, 9.146], [8.272, 7.417, 1.784]], "La": [[6.463, 4.208, 2.693], [2.819, 0.286, 8.0], [5.462, 4.296, 6.876]], "O": [[1.52, 6.989, 1.129], [8.785, 3.241, 1.87], [8.554, 0.948, 4.289], [7.017, 2.56, 6.712], [3.855, 7.956, 1.977], [8.234, 5.622, 0.712], [4.247, 7.09, 4.536], [7.474, 10.498, 5.962], [0.88, 0.932, 9.295], [3.918, 3.725, 8.468], [5.041, 4.555, 4.623], [7.253, 7.374, 5.658], [9.204, 10.734, 10.669], [5.58, 8.903, 10.109], [2.801, 5.114, 10.342], [7.81, 5.001, 7.057], [0.959, 6.535, 8.903], [1.071, 0.705, 6.118], [2.919, 0.264, 3.943], [1.962, 4.848, 5.985], [9.597, 1.938, 7.3], [4.347, 0.291, 10.175], [3.383, 2.118, 6.044], [1.386, 6.248, 3.834], [10.443, 2.709, 4.797], [10.644, 10.24, 4.312], [9.858, 5.474, 5.632], [8.055, 3.528, 4.289], [9.783, 0.977, 2.094], [4.84, 10.382, 2.098], [10.471, 8.87, 9.401], [3.638, 2.679, 0.301], [2.374, 3.243, 3.947], [2.893, 9.363, 5.759], [6.926, 1.277, 2.21], [5.529, 1.078, 4.816], [1.912, 8.913, 8.235], [9.591, 4.866, 9.412], [1.538, 1.395, 1.543], [4.402, 2.366, 2.723], [8.265, 7.899, 10.563], [1.784, 8.794, 3.54], [6.149, 5.193, 9.095], [3.556, 6.364, 7.714], [9.293, 7.149, 7.822], [6.719, 0.911, 10.433], [6.794, 7.366, 8.232], [5.438, 0.22, 7.679], [9.779, 2.494, 10.31], [5.001, 6.096, 0.265], [0.782, 4.177, 1.326], [10.029, 9.472, 6.88], [9.91, 7.06, 2.671], [1.022, 3.306, 7.854], [0.003, 9.301, 1.576], [2.081, 9.839, 0.076], [4.64, 8.526, 7.489], [8.164, 9.383, 2.727], [6.804, 6.651, 2.96], [5.762, 9.107, 4.425], [7.515, 9.848, 8.589], [3.467, 5.072, 2.191], [1.119, 7.406, 6.404], [6.159, 3.24, 0.569], [3.314, 7.696, 10.235]]}}, "structure_relaxed_by_dft": {"cubic_cell_side_angstrom": 10.781, "positions_angstrom": {"Al": [[3.874, 1.717, 4.314], [3.295, 6.406, 0.942], [1.549, 10.177, 4.775], [5.999, 7.315, 4.345], [9.789, 10.073, 2.738], [0.81, 7.545, 2.647], [8.562, 6.429, 6.393], [2.854, 7.996, 6.947], [8.779, 9.323, 9.642], [5.96, 10.523, 9.329], [6.304, 1.022, 6.376], [0.084, 8.097, 7.717], [10.621, 2.233, 8.702], [9.246, 2.354, 3.403], [0.699, 6.013, 5.411]], "Hf": [[3.751, 9.104, 3.672], [6.504, 8.9, 6.96], [1.27, 8.026, 10.219], [8.274, 1.534, 0.641], [6.858, 10.719, 3.705], [3.216, 5.286, 4.138], [5.114, 1.434, 1.004], [0.473, 0.253, 0.388], [9.689, 0.255, 5.951], [8.76, 3.498, 6.087], [1.475, 2.754, 5.779], [2.387, 3.114, 1.842], [2.158, 5.0, 8.413], [9.842, 4.325, 0.52], [4.697, 4.207, 10.255], [4.0, 9.336, 0.488], [8.091, 6.109, 9.309], [4.996, 7.105, 9.136], [8.241, 7.411, 1.77]], "La": [[6.464, 4.214, 2.663], [2.831, 0.262, 7.952], [5.454, 4.306, 6.868]], "O": [[1.528, 6.96, 1.138], [8.777, 3.236, 1.873], [8.516, 0.972, 4.295], [7.0, 2.56, 6.692], [3.853, 7.928, 1.988], [8.22, 5.606, 0.709], [4.22, 7.074, 4.554], [7.455, 10.472, 5.946], [0.886, 0.935, 9.254], [3.897, 3.723, 8.44], [5.048, 4.563, 4.616], [7.228, 7.338, 5.639], [9.176, 10.719, 10.625], [5.574, 8.877, 10.09], [2.8, 5.112, 10.313], [7.803, 4.992, 7.064], [0.952, 6.536, 8.882], [1.054, 0.701, 6.088], [2.905, 0.272, 3.929], [1.974, 4.834, 5.978], [9.573, 1.922, 7.279], [4.335, 0.284, 10.142], [3.375, 2.1, 6.048], [1.386, 6.217, 3.818], [10.426, 2.718, 4.774], [10.596, 10.208, 4.285], [9.835, 5.454, 5.623], [8.03, 3.537, 4.273], [9.742, 0.961, 2.088], [4.841, 10.358, 2.108], [10.444, 8.863, 9.379], [3.628, 2.667, 0.3], [2.39, 3.216, 3.952], [2.874, 9.347, 5.748], [6.91, 1.297, 2.209], [5.508, 1.079, 4.797], [1.907, 8.878, 8.223], [9.586, 4.833, 9.384], [1.513, 1.402, 1.549], [4.394, 2.366, 2.709], [8.24, 7.883, 10.526], [1.764, 8.774, 3.524], [6.134, 5.187, 9.085], [3.554, 6.351, 7.69], [9.277, 7.123, 7.818], [6.699, 0.875, 10.419], [6.77, 7.34, 8.187], [5.421, 0.221, 7.654], [9.789, 2.484, 10.301], [4.994, 6.078, 0.276], [0.796, 4.185, 1.344], [10.012, 9.415, 6.849], [9.875, 7.053, 2.677], [1.007, 3.305, 7.828], [10.772, 9.253, 1.521], [2.081, 9.832, 0.086], [4.607, 8.526, 7.495], [8.13, 9.364, 2.701], [6.766, 6.652, 2.935], [5.741, 9.083, 4.445], [7.487, 9.815, 8.549], [3.472, 5.054, 2.188], [1.128, 7.375, 6.385], [6.168, 3.214, 0.537], [3.304, 7.681, 10.224]]}}, "run_times": ["melt and quench on the learned potential PET-MAD-S 1.6 (with VASP's single points, to correct its pressure), 6 runs (97 to 102 atoms): 8,174 to 13,099 s each on 4 vCPUs (AMD EPYC).", "r²SCAN+rVV10 relaxation in VASP, 6 runs (97 to 102 atoms): 260 to 611 s each on 16 vCPUs (AMD EPYC, Intel Xeon).", "r²SCAN response to a field in VASP, 4 runs (97 to 102 atoms): 1,410 to 2,340 s each on 16 vCPUs (AMD EPYC, Intel Xeon).", "r²SCAN+rVV10 force constants in VASP, 4 runs (97 to 102 atoms): 652 to 970 s each on 16 vCPUs (AMD EPYC).", "r²SCAN+rVV10 elastic constants in VASP, 6 runs (97 to 102 atoms): 1,179 to 2,911 s each on 16 vCPUs (AMD EPYC).", "HSE06 levels in VASP, 4 runs (97 to 102 atoms): 226 to 531 s each on 16 vCPUs (AMD EPYC, Intel Xeon).", "r²SCAN optical spectrum in VASP, 4 runs (97 to 102 atoms): 616 to 1,304 s each on 16 vCPUs (AMD EPYC)."]}